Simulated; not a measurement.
{"formula": "Hf2RhIrBi2", "space_group": "Pm", "property": "Mössbauer parameters", "of": {"nucleus": "193Ir"}, "method": {"name": "r²SCAN", "program": "dft", "known_error": "These runs use's own PAW data, which differ from the ground state's."}, "notes": ["Spin–orbit coupling is left out, which can move the gradients at and beside Hf, Ir and Bi. In our tests it moved some heavy elements' by next to nothing, and Bi's in Bi₂Se₃ by over half.", "Where the asymmetry is near 1, the signs and Vzz's axis say little.", "The remaining notes are on the crystal's structure and ground state.", "The ground state's band edges weren't searched for again with spin–orbit coupling, so its gap with that may be too wide. The ground state's two gaps alone don't show whether spin–orbit coupling has inverted the bands.", "Without spin–orbit coupling, the gap in r²SCAN of a compound of Pb, Bi or Po can be far wider than the real one, as it is in PbTe and Bi₂Te₃."], "values": {"sites": {"Ir1": {"isomer_shift_mm_per_s": 0.37, "quadrupole_splitting_mm_per_s": 0.06, "Vzz_1e21_V_per_m2": 0.36, "asymmetry": 0.2, "Vzz_axis": "along c (along its bonds to Bi and Hf)"}, "Ir2": {"isomer_shift_mm_per_s": 0.43, "quadrupole_splitting_mm_per_s": 0.04, "Vzz_1e21_V_per_m2": 0.199, "asymmetry": 0.99}, "Ir3": {"isomer_shift_mm_per_s": 0.42, "quadrupole_splitting_mm_per_s": -0.02, "Vzz_1e21_V_per_m2": -0.124, "asymmetry": 0.74, "Vzz_axis": "along b"}, "Ir4": {"isomer_shift_mm_per_s": 0.4, "quadrupole_splitting_mm_per_s": 0.04, "Vzz_1e21_V_per_m2": 0.28, "asymmetry": 0.55, "Vzz_axis": "along its bonds to Bi and Hf"}}, "mean_isomer_shift_mm_per_s": 0.41}, "structure": {"cell": {"a": 7.838, "b": 4.524, "c": 15.002, "beta": 100.01}, "sites": [["Hf", "1a", 0, 0, 0], ["Hf", "1a", 0.2493, 0, 0.7494], ["Hf", "1a", 0.498, 0, 0.4985], ["Hf", "1a", 0.7487, 0, 0.2492], ["Hf", "1b", 0.2466, 0.5, 0.2482], ["Hf", "1b", 0.4956, 0.5, 0.9982], ["Hf", "1b", 0.7458, 0.5, 0.7485], ["Hf", "1b", 0.9968, 0.5, 0.4984], ["Rh", "1a", 0.4352, 0, 0.3105], ["Rh", "1a", 0.6852, 0, 0.0618], ["Rh", "1a", 0.9348, 0, 0.8116], ["Rh", "1b", 0.9346, 0.5, 0.3106], ["Ir", "1a", 0.1852, 0, 0.5613], ["Ir", "1b", 0.1856, 0.5, 0.0617], ["Ir", "1b", 0.4354, 0.5, 0.8114], ["Ir", "1b", 0.6849, 0.5, 0.5614], ["Bi", "1a", 0.1224, 0, 0.3722], ["Bi", "1a", 0.3764, 0, 0.1248], ["Bi", "1a", 0.6266, 0, 0.8756], ["Bi", "1a", 0.8735, 0, 0.6254], ["Bi", "1b", 0.1188, 0.5, 0.8727], ["Bi", "1b", 0.3718, 0.5, 0.6234], ["Bi", "1b", 0.6217, 0.5, 0.3721], ["Bi", "1b", 0.8694, 0.5, 0.1239]], "relaxed_in": "r²SCAN", "starting_structure": "a calculated one from the Open Quantum Materials Database"}, "ground_state": {"method": "r²SCAN", "program": "dft", "energy_above_hull_meV_per_atom": 0, "magnetic_order": "none"}, "notes_on_the_results": {"notes": ["The parameters are for atoms at rest. Velocities are for the γ ray of 73 keV. The splitting has the sign of eQVzz, for the ground level's tabulated quadrupole moment Q of +751 mb (Stone, IAEA, INDC(NDS)-0833, 2021). A site's number counts its element's sites in the structure's order.", "At Ir2 the asymmetry is so near 1 that the quadrupole splitting and Vzz have no sign.", "By Löwdin's projections in the DFT code, Ir1's d orbitals hold 8.17 electrons, and dxy + dx²−y² − (dxz + dyz)/2 − dz² is 0.00, with z along the axis of Vzz; Ir2's d orbitals hold 8.15 electrons, and dxy + dx²−y² − (dxz + dyz)/2 − dz² is 0.00, with z along the axis of Vzz; Ir4's d orbitals hold 8.16 electrons, and dxy + dx²−y² − (dxz + dyz)/2 − dz² is 0.00, with z along the axis of Vzz. These counts move charge from anions to cations, so they compare only between sites with like neighbours, and to about 0.03 electron. A positive imbalance makes Vzz more positive, but uneven p orbitals, which aren't counted, often outweigh it.", "The isomer shift is against Ir metal, from the density at the nucleus by a straight line that is fitted to the measured shifts of 7 sites. So few sites make the known error itself unsure, and five of them are complex ions, which we calculated in salts of our own choice."]}, "run_times": {"this_property": ["r²SCAN single point with electric field gradients (24 atoms, 64 k-points): 2.1 min on 4 vCPUs (Intel Xeon).", "r²SCAN single point (24 atoms, 64 k-points): 40 s on 16 vCPUs (AMD EPYC).", "Together these used 19 vCPU-minutes."]}}